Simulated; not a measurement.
{"fragment": "AlCl2I", "formula": "AlCl2I", "face": "θ-CuAl₂(001)", "about": "Part of a network of reactions for the thermal atomic layer deposition of CuAl2 on itself. The slab was cut from the crystal at rev-vdW-DF2's lattice (a = 6.044, c = 4.870 Å), and is 7.1 Å thick, with its lowest 55% of atoms held and Al outermost. In rev-vdW-DF2 it had the lowest surface energy of 29 endings of 9 low-index faces that aren't polar, each in its smallest cell, at chemical potentials midway between those of the film's equilibria with its two neighbouring solids. In rev-vdW-DF2's tests of this slab with Cl, CO and an adatom, a finer k-mesh than the energies' moved an energy of adsorption by up to 0.07 eV (5.8%), a wider cell (where the site was the same) by 0.02 eV (1.8%), and more held layers by 0.10 eV (8.0%), where the percentages are of those energies' mean size. The film is taken to be this form of the crystal, though it may grow in another, or be amorphous.", "method": "Plane-wave PAW DFT. rev-vdW-DF2 made the structures and vibrations, from starts that learned potentials proposed, and r²SCAN+rVV10, optB88-vdW and RPBE are single points on those structures. optB88-vdW is close kin to rev-vdW-DF2, so their agreement shows little, and RPBE has no dispersion, so it binds large fragments too weakly. A star marks what is adsorbed. Each fragment is alone in its cell on a clean face, where a film that grows is crowded and rough. Energies are electronic, with no zero-point energy unless they say so. The slab is Al64Cu24, with its lowest 48 atoms held, in a cell of 1.46 nm² by 25 Å, with a dipole correction. Its k-mesh is 3×3 for structures and 3×3 for energies, which are extrapolated from a Gaussian smearing of 0.2 eV. Each energy had a search for lower electronic states. rev-vdW-DF2's also tested for a magnet, and the other methods have spin only where it found one. Free molecules and solids were relaxed in rev-vdW-DF2 too, in cells and meshes of their own, and each method has one cutoff for them and the slab. Atoms count as bonded within 1.22 times the sum of their covalent radii plus 0.1 Å, and hollows of different stacking aren't told apart. Wavenumbers are with the slab held still, so by the reduced mass the stretch of a bond to one of its atoms is too low, by up to about half where that atom is much the lighter.", "search": "The learned potential PET-MAD relaxed 112 starts, which were made by docking it at random sites. It then tried 64 changes to the lowest. Another learned potential relaxed 144 more starts. DFT relaxed 5 of the proposed structures.", "known_errors": ["Against 9 binding energies of H, O and small molecules on Ru, Rh and Ir, derived from measurements, the mean absolute error was 0.33 eV (29% of the mean size) in rev-vdW-DF2, 0.49 (43%) in r²SCAN+rVV10, 0.33 (29%) in optB88-vdW and 0.29 (25%) in RPBE. In rev-vdW-DF2, all of them were too strong. RPBE's error is mostly that of NH₃ and two alkanes, which it binds too weakly or not at all. In rev-vdW-DF2, 7 differences between them of over 0.2 eV (0.61 on average) were 25% off, and 100% had the right sign. So rev-vdW-DF2 missed our pass mark (0.2 eV and 25%, with differences under 50% off and 85% right in sign). Trends between faces are barely tested. No measured case had a halogen, a precursor or a large ligand, or was on Mo or a compound.", "In all 26 whole reactions that were checked against tabulated enthalpies (of metal halides, carbonyls and RuO₄), all four methods put the way from the gaseous precursor to the film too far uphill, by a mean 1.6 to 1.9 eV a molecule (47% to 57% of the mean size). Their spread doesn't show this error, and how it's shared among the steps is unknown.", "A random 75 early fragments were searched again, about three times as hard and from another seed. In rev-vdW-DF2 that found a state over 0.1 eV lower (3% of a mean formation energy) in 6 of them, by at most 0.8 eV. The larger ones among them had had about 50 to 65 starts on PET-MAD, where later ones have 112."], "first_starts_that_became_something_else_on_PET-MAD": {"AlCl2* + I*": 9, "AlClI* + Cl*": 2}, "adsorption_energy_eV": {"reaction": "AlCl2I(g) → AlCl2I*", "rev-vdW-DF2": -1.99, "r²SCAN+rVV10": -1.96, "optB88-vdW": -2.09, "RPBE": -1.23, "range": "0.86 eV, 47% of their mean size (0.13 eV without RPBE)", "signs": "agree"}, "formation_energy_eV": {"reaction": "Al(solid) + 2 HCl(g) + HI(g) → AlCl2I* + 1.5 H2(g)", "rev-vdW-DF2": -4.89, "r²SCAN+rVV10": -4.98, "optB88-vdW": -5.25, "RPBE": -4.04, "range": "1.21 eV, 25% of their mean size (0.36 eV without RPBE)", "signs": "agree"}, "desorption": {"about": "Whole, by detailed balance with an ideal gas, assuming that every collision sticks with no barrier, on 15 sites a nm². It may react sooner. The adsorbate's atoms vibrate harmonically on a rigid slab, with imaginary modes and those under 50 cm⁻¹ raised to that, which understates the entropy of what is loosely bound.", "°C": [200, 300, 400], "rev-vdW-DF2_zero_point_change_on_adsorbing_eV": 0.01, "free_energy_of_adsorption_at_10_Pa_eV": {"rev-vdW-DF2": [-0.68, -0.42, -0.16], "r²SCAN+rVV10": [-0.65, -0.39, -0.13], "optB88-vdW": [-0.77, -0.51, -0.25], "RPBE": [0.08, 0.34, 0.6]}, "log10_rate_constant_per_s": {"rev-vdW-DF2": [-3.5, 0.0, 2.4], "r²SCAN+rVV10": [-3.2, 0.3, 2.7], "optB88-vdW": [-4.5, -0.8, 1.7], "RPBE": [4.6, 6.7, 8.1], "range": [9.1, 7.5, 6.4], "range_without_RPBE": [1.3, 1.1, 1.0]}}, "in_rev-vdW-DF2": {"bonded": "Al to 1 Al; Cl to 1 Al; I to 1 Al", "bonds_to_the_slab_Å": {"Al1–Al(s)": [2.55], "Cl2–Al(s)": [2.41], "I4–Al(s)": [2.8]}, "own_bonds_Å": {"Al1–Cl2": 2.33, "Al1–Cl3": 2.13, "Al1–I4": 2.74}, "bader_charge_e": -1.21, "bader_charges_e": {"Al1": 1.2, "Cl2": -0.88, "Cl3": -0.81, "I4": -0.71}, "work_function_eV": {"clean": 4.06, "with_it": 4.72}, "largest_move_of_a_slab_atom_Å": 0.37, "wavenumbers_cm-1": "28 35 47 64 80 98 104 160 178 234 319 500", "poses_and_their_eV_above_it_on_the_structures_mesh": [["Al to 1 Al; Cl to 1 Al; I to 1 Al", 0.0], ["Al to 1 Al; Cl to 1 Al; I to 1 Al", 0.02], ["Al to 1 Al; Cl to 1 Al; I to 1 Al", 0.05], ["Al to 2 Al; Cl to 1 Al (×2)", 0.15]], "structure_Å": "Al1 0.00 0.00 2.62; Cl2 -0.38 -2.29 2.58; Cl3 -0.94 0.71 4.39; I4 2.71 0.04 3.01; Al(s) 0.02 0.90 0.24; Al(s) -0.80 -2.09 0.22; Al(s) 3.15 -0.05 0.25"}, "run_times": ["a search for a fragment's poses with the learned potential PET-MAD (92 atoms): 450 s on 16 vCPUs (AMD EPYC).", "relaxations with a learned potential, and not DFT (92 atoms): 23 s on one shared H100.", "rev-vdW-DF2 relaxation of a slab, 6 runs (88 to 92 atoms): 45 to 184 s each on 16 vCPUs (AMD EPYC, Intel Xeon).", "rev-vdW-DF2 single point on a slab, with a search for lower electronic states, 3 runs (88 to 92 atoms): 29 to 386 s each on 16 vCPUs (AMD EPYC).", "r²SCAN+rVV10 single point on a slab, with a search for lower electronic states, 2 runs (88 to 92 atoms): 112 to 174 s each on 16 vCPUs (AMD EPYC).", "optB88-vdW single point on a slab, with a search for lower electronic states, 2 runs (88 to 92 atoms): 32 to 81 s each on 16 vCPUs (AMD EPYC).", "RPBE single point on a slab, with a search for lower electronic states, 2 runs (88 to 92 atoms): 34 to 39 s each on 16 vCPUs (AMD EPYC).", "rev-vdW-DF2 force constants of an adsorbate by finite differences in the DFT code (92 atoms): 787 s on 16 vCPUs (AMD EPYC)."]}